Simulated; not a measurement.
{"formula": "NbBr4", "space_group": "C2/m", "property": "Seebeck coefficient against doping and temperature", "of": {"carriers": "holes"}, "method": {"name": "Boltzmann equation at a constant relaxation time, on r²SCAN's bands with spin–orbit coupling and without rVV10", "program": "The DFT code and BoltzTraP2 26.3.1", "known_error": "In our only tests with gaps over 1 eV in r²SCAN, on three oxides and TiCoSb, whose gaps reach 2.2 eV, it fell short of all 14 measured coefficients, typically by a third."}, "notes": ["BoltzTraP2 interpolated the bands from 123 k-points that symmetry leaves distinct, and misses further points near the edges by about 1 meV.", "Each mass is that of one parabolic band with as many holes and the same conductivity or Seebeck coefficient. Those are of the holes alone, and count the undoped crystal's own among them.", "The values without an axis are for grains of all orientations side by side. In so low a symmetry the axes are the conductivity's principal ones, which are found anew at each doping and temperature.", "While one sign of carrier conducts, the coefficient depends on how the relaxation time changes with energy, and not on its length. The second set of values has scattering in proportion to the density of states, which in doped crystals missed measurements by more, nearly always falling short, and sometimes had the wrong sign.", "Doping only moves the Fermi level in the static crystal's bands, which is crude at 10²¹ per cm³. Phonon drag and polarons are left out, and whether the crystal can be so doped or so heated isn't calculated."], "caution": "Some of these results are doubtful; see the notes after them.", "structure": {"cell": {"a": 12.381, "b": 7.158, "c": 8.668, "beta": 131.66}, "sites": [["Nb", "4g", 0, 0.2161, 0], ["Br", "4i", 0.2196, 0, 0.1794], ["Br", "4i", 0.3091, 0, 0.8431], ["Br", "8j", 0.0329, 0.2449, 0.3129]], "relaxed_in": "r²SCAN+rVV10", "starting_structure": "a measured one from the Crystallography Open Database"}, "values": {"net_doping_per_cm3": [1e+18, 1e+19, 1e+20, 1e+21], "seebeck_coefficient_microvolt_per_K": {"300 K": [767, 569, 370, 161], "600 K": [738, 573, 374, 166], "900 K": [-479, 239, 398, 202]}, "seebeck_coefficient_with_scattering_by_density_of_states_microvolt_per_K": {"300 K": [779, 580, 381, 175], "600 K": [541, 610, 415, 215], "900 K": [-582, -176, 522, 363]}, "seebeck_coefficient_by_axis_microvolt_per_K": {"best conducting": {"300 K": [771, 573, 373, 164], "600 K": [758, 575, 376, 167], "900 K": [-666, 429, 406, 209]}, "second": {"300 K": [756, 558, 358, 151], "600 K": [726, 566, 367, 158], "900 K": [-263, 81, 370, 170]}, "third": {"300 K": [755, 556, 357, 150], "600 K": [456, 564, 368, 160], "900 K": [-528, -441, 347, 203]}}, "conductivity_over_relaxation_time_1e18_per_ohm_m_s": {"300 K": [0.0017, 0.017, 0.17, 1.5], "600 K": [0.001, 0.01, 0.1, 0.9], "900 K": [0.013, 0.011, 0.076, 0.69]}, "conductivity_over_relaxation_time_by_axis_1e18_per_ohm_m_s": {"best conducting": {"300 K": [0.004, 0.039, 0.39, 3.6], "600 K": [0.0024, 0.024, 0.24, 2.1], "900 K": [0.016, 0.021, 0.18, 1.6]}, "second": {"300 K": [0.001, 0.01, 0.099, 0.86], "600 K": [0.00057, 0.0056, 0.055, 0.48], "900 K": [0.016, 0.0059, 0.039, 0.34]}, "third": {"300 K": [0.00023, 0.0023, 0.023, 0.2], "600 K": [0.00015, 0.0013, 0.013, 0.11], "900 K": [0.0079, 0.0046, 0.0097, 0.084]}}, "undoped_seebeck_coefficient_microvolt_per_K": {"600 K": -767, "900 K": -531}, "undoped_seebeck_coefficient_with_scattering_by_density_of_states_microvolt_per_K": {"600 K": -871, "900 K": -581}, "undoped_seebeck_coefficient_by_axis_microvolt_per_K": {"best conducting": {"600 K": -936, "900 K": -653}, "second": {"600 K": -566, "900 K": -371}, "third": {"600 K": -797, "900 K": -568}}, "undoped_conductivity_over_relaxation_time_1e18_per_ohm_m_s": {"600 K": 0.00046, "900 K": 0.016}, "undoped_conductivity_over_relaxation_time_by_axis_1e18_per_ohm_m_s": {"best conducting": {"600 K": 0.00058, "900 K": 0.02}, "second": {"600 K": 0.00053, "900 K": 0.018}, "third": {"600 K": 0.00027, "900 K": 0.0097}}, "undoped_carriers_of_each_sign_per_cm3": {"600 K": 4.2e+16, "900 K": 2e+18}, "fermi_level_below_the_valence_band_top_eV": {"300 K": [-0.2, -0.14, -0.08, -0.01], "600 K": [-0.42, -0.31, -0.19, -0.06], "900 K": [-0.58, -0.47, -0.29, -0.1]}, "conductivity_mass_in_electron_masses": {"300 K": [16, 16, 16, 18], "600 K": [28, 28, 28, 31], "900 K": [37, 37, 37, 41]}, "seebeck_mass_in_electron_masses": {"300 K": [8.3, 8.3, 8.2, 6.8], "600 K": [4.3, 4.3, 4.2, 3.5], "900 K": [3.6, 3.6, 3.5, 3.3]}, "highest_power_factor_over_relaxation_time_1e10_W_per_m_K2_s": {"300 K": 4.3, "600 K": 2.6, "900 K": 2.8}, "doping_at_that_power_factor_per_cm3": {"300 K": 6e+20, "600 K": 7e+20, "900 K": 1e+21}, "seebeck_coefficient_at_that_power_factor_microvolt_per_K": {"300 K": 205, "600 K": 202, "900 K": 202}, "gap_of_these_bands_eV": 1.04}, "ground_state": {"method": "r²SCAN+rVV10", "program": "dft", "energy_above_hull_meV_per_atom": 0, "magnetic_order": "none"}, "notes_on_the_results": {"notes": ["The undoped crystal's own electrons and holes change the coefficient by 10 μV/K or more up to 10¹⁸ per cm³ at 600 K and up to 10¹⁹ at 900 K, and the second set's often at heavier doping and lower temperature too. Those values, of which some even have their sign reversed, hang on the gap, and on giving electrons and holes the same relaxation time. r²SCAN usually makes a gap too narrow. HSE06 gives these bands a gap of 1.75 eV.", "The holes are so heavy that they may hop rather than move in bands, which the calculation assumes.", "The bands have a gap of 1.04 eV, against a gap of 1.05 eV without spin–orbit coupling.", "Within 0.3 eV of their top, the valence bands have maxima at a point near k = (0.56, 0.17, −0.63) (one valley) and at Γ (one valley, 0.29 eV lower). Here k is in the reciprocal axes of the conventional cell. Valleys with a barrier of under 15 meV between them count as one.", "The undoped values hang on the gap, and the coefficient above all on the assumption that electrons and holes have the same relaxation time. At 600 K they hold only for a perfect crystal, since a real one's defects can outnumber so few carriers. At 600 K the coefficient can be tens of μV/K off, since the sums count no state over 18 kT from the Fermi level. At 300 K the gap is too wide for the sums to give them.", "The highest power factor is sought among the dopings of 10¹⁷ to 10²¹ per cm³ that give the coefficient the carriers' own sign, and leave the Fermi level within 0.5 eV of the gap. At 900 K it is still rising at one of those limits.", "The remaining notes are on the crystal's structure and ground state.", "At its size, the gap in r²SCAN+rVV10 is typically 20 to 40% too narrow, by our tests, and can be under half the real one."]}, "run_times": {"this_property": ["r²SCAN single point, 2 runs (10 atoms): 5 s (32 k-points) and 11 s (135 k-points) on 4 vCPUs (AMD EPYC).", "r²SCAN single point with band energies (10 atoms, 32 k-points, bands at 76 k-points): 6 s on 16 vCPUs (AMD EPYC).", "r²SCAN single point with band energies (10 atoms, 32 k-points, bands at 27 k-points): 9 s on 4 vCPUs (AMD EPYC).", "r²SCAN+SOC single point with band energies, 2 runs (10 atoms, 32 k-points): 10 s (bands at 40 k-points) and 31 s (bands at 119 k-points) on 16 vCPUs (AMD EPYC).", "BoltzTraP2, band interpolation and Boltzmann transport (10 atoms, 10 bands, 123 irreducible k-points): 5 s on 4 vCPUs (AMD EPYC).", "BoltzTraP2, band interpolation and search for valleys (10 atoms, 10 bands, 123 irreducible k-points): 2 s on 4 vCPUs (AMD EPYC).", "Together these used 15 vCPU-minutes."]}}